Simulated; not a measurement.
{"formula": "Li2NbVS4", "space_group": "P-6m2", "property": "altermagnetism and spin splitting", "method": {"name": "r²SCAN", "program": "dft", "known_error": "Its classing of a given order agreed with a second analysis for all 137 antiferromagnets in our tests, so it is as sure as the calculated order and structure."}, "notes": ["These values belong to the calculated collinear order, which may well not be the real one, and another order would have others.", "The remaining notes are on the crystal's structure and ground state.", "A non-collinear magnetic order, of which none was calculated, may be lower.", "r²SCAN can choose the wrong magnetic order, or give one to a crystal that really has none."], "caution": "The crystal's structure or ground state is in some doubt; see the notes after the results.", "structure": {"cell": {"a": 3.344, "c": 12.762}, "sites": [["Li", "2g", 0, 0, 0.2534], ["Nb", "1a", 0, 0, 0], ["V", "1b", 0, 0, 0.5], ["S", "2h", "1/3", "2/3", 0.1238], ["S", "2i", "2/3", "1/3", 0.3854]], "relaxed_in": "r²SCAN", "starting_structure": "a calculated one from the Open Quantum Materials Database"}, "values": {"is_altermagnet": false, "largest_spin_moment_within_a_sphere_μB": 1.29}, "ground_state": {"method": "r²SCAN", "program": "dft", "energy_above_hull_meV_per_atom": 18, "magnetic_order": "antiferromagnetic"}, "notes_on_the_results": {"notes": ["In the calculated order, spins are opposed in 2/3 of the V–V pairs at 3.34 Å. The real crystal's pattern can be another.", "It isn't an altermagnet, since a translation takes one spin's atoms to the other's, which makes the two spins' bands the same at every k-point. None of the orders that were searched is one.", "The remaining notes are on the crystal's structure and ground state.", "In its magnetic order, a distortion shifts atoms by up to 0.01 Å, which is averaged out in the structure that is given.", "Calculated moments can open a gap as narrow as this crystal's in one that is really a metal, as r²SCAN's do in TaSe₂, though a real gap may also be wider."]}}